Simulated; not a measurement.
{"formula": "BaCaTiF7", "space_group": "P2_1/c", "property": "electric field gradients and quadrupole couplings", "method": {"name": "r²SCAN+U (U = 1.4 eV on Ti)", "program": "dft", "known_error": "In our tests on 74 crystals, none a known magnet or with a U, 83 quadrupole couplings lay typically 10% from the measured ones, but small ones can be far off, and in four salts with nearly degenerate d orbitals Fe's Mössbauer splittings were mostly 1.6 to 3 times too large."}, "notes": ["The gradients are for atoms at rest. Vzz is the tensor's principal value of largest size. A coupling is the size of eQVzz/h, for the isotope's tabulated quadrupole moment Q (Stone, IAEA, INDC(NDS)-0833, 2021). A site's number counts its element's sites in the structure's order.", "The gradients are those of the magnetic state, whose order, uneven filling of the orbitals or slight distortion can give a site a gradient or an asymmetry that the structure's symmetry forbids. Where it makes a site's atoms differ, the largest is given. An NQR line leaves out the hyperfine field of that order, which would split it.", "The remaining notes are on the crystal's structure and ground state.", "In our tests on five chlorides and bromides, the gap in r²SCAN with a U was up to 1.5 eV too narrow. We have tested no fluoride, whose gap may be several eV too narrow.", "r²SCAN+U can choose the wrong magnetic order, or give one to a crystal that really has none.", "A U can give moments to a compound with one d electron that really has none, as it does the metal SrVO₃, and VO₂, whose ions really pair."], "caution": "Some of these results are doubtful; see the notes after them.", "structure": {"cell": {"a": 5.663, "b": 10.904, "c": 9.412, "beta": 91.87}, "sites": [["Ba", "4e", 0.223, 0.1561, 0.473], ["Ca", "4e", 0.2129, 0.5696, 0.3648], ["Ti", "4e", 0.3043, 0.6561, 0.7085], ["F", "4e", 0.0157, 0.7454, 0.7743], ["F", "4e", 0.0991, 0.5162, 0.1456], ["F", "4e", 0.1499, -0.0126, 0.1084], ["F", "4e", 0.2231, 0.7368, 0.5284], ["F", "4e", 0.4049, 0.1093, 0.8979], ["F", "4e", 0.4082, 0.5572, 0.8641], ["F", "4e", 0.4918, 0.698, 0.2765]], "relaxed_in": "r²SCAN+U (U = 1.4 eV on Ti)", "starting_structure": "a calculated one from the Materials Project"}, "values": {"sites": {"Ba": {"Vzz_1e21_V_per_m2": 7.01, "asymmetry": 0.88, "isotope": "137Ba", "quadrupole_coupling_size_MHz": 40.0, "highest_NQR_line_MHz": 22.4}, "Ca": {"Vzz_1e21_V_per_m2": 2.0, "asymmetry": 0.47, "isotope": "43Ca", "quadrupole_coupling_size_MHz": 1.97, "highest_NQR_line_MHz": 0.414}, "Ti": {"Vzz_1e21_V_per_m2": 5.92, "asymmetry": 0.35, "Vzz_axis": "towards a neighbouring F", "isotope": "49Ti", "quadrupole_coupling_size_MHz": 35.3, "highest_NQR_line_MHz": 7.48}, "F1": {"Vzz_1e21_V_per_m2": 4.22, "asymmetry": 0.31}, "F2": {"Vzz_1e21_V_per_m2": -1.69, "asymmetry": 0.46}, "F3": {"Vzz_1e21_V_per_m2": 4.27, "asymmetry": 0.39}, "F4": {"Vzz_1e21_V_per_m2": 2.79, "asymmetry": 0.22}, "F5": {"Vzz_1e21_V_per_m2": 3.96, "asymmetry": 0.69}, "F6": {"Vzz_1e21_V_per_m2": 3.32, "asymmetry": 0.55}, "F7": {"Vzz_1e21_V_per_m2": 3.36, "asymmetry": 0.53}}}, "ground_state": {"method": "r²SCAN+U", "program": "dft", "energy_above_hull_meV_per_atom": 25, "magnetic_order": "ferromagnetic", "kind_of_order_is_decided_in_this_method": false}, "notes_on_the_results": {"notes": ["Where the asymmetry is near 1, Vzz's sign and axis say little.", "The remaining notes are on the crystal's structure and ground state.", "The crystal's relaxation moved far from the starting structure.", "The magnetic order is undecided, since the lowest states are too close to rank with confidence.", "The electrons with a U may settle in several states, and this is the lowest that a search found in this cell."]}, "run_times": {"this_property": ["r²SCAN+U single point with electric field gradients (40 atoms, 64 k-points, spin-polarised): 79 s on 16 vCPUs (AMD EPYC)."]}}